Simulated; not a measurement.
{"formula": "Sr4Sb2S", "space_group": "Cmce", "property": "effective masses", "method": {"name": "r²SCAN+rVV10 without spin–orbit coupling or phonons, as the bare bands' conductivity masses, averaged over each edge's carriers at 300 K", "program": "The DFT code and BoltzTraP2 26.3.1", "known_error": "In our tests against HSE06 with spin–orbit coupling, r²SCAN's mean masses were 8% off for the electrons of 12 semiconductors and 13% off for the holes of nine, which were mostly too light."}, "notes": ["A carrier's mass is the harmonic mean over directions.", "The distance to the next band is the least at one k-point, among the states within 0.1 eV of the edge.", "Spin–orbit coupling on its heavy atoms can change the masses markedly.", "Coordinates of k are in the reciprocal axes of the conventional cell.", "The remaining notes are on the crystal's structure and ground state.", "The gap in r²SCAN+rVV10 is typically 20 to 30% too narrow, by our tests.", "With spin–orbit coupling a gap in r²SCAN+rVV10 is usually too narrow, so it needn't be nearer the real one than the gap without."], "caution": "Some of these results are doubtful; see the notes after them.", "structure": {"cell": {"a": 7.477, "b": 16.619, "c": 8.2}, "sites": [["Sr", "8e", 0.25, 0.022, 0.25], ["Sr", "8f", 0, 0.1793, 0.9169], ["Sb", "8f", 0, 0.1322, 0.528], ["S", "4a", 0, 0, 0]], "relaxed_in": "r²SCAN+rVV10", "starting_structure": "a calculated one from the Alexandria database"}, "values": {"electron_mass_mₑ": 0.41, "electron_masses_by_direction_mₑ": {"along c": 0.23, "along b": 0.53, "along a": 0.97}, "electron_density_of_states_mass_mₑ": 0.47, "effective_density_of_conduction_states_at_300_K_per_cm3": 8e+18, "conduction_bottom_at": "zone-boundary point k = (0, 1, 0)", "distance_to_the_next_conduction_band_eV": 0.08, "hole_mass_mₑ": 1.1, "hole_masses_by_direction_mₑ": {"along b": 0.63, "along a": 1.5, "along c": 2.1}, "hole_density_of_states_mass_mₑ": 1.2, "effective_density_of_valence_states_at_300_K_per_cm3": 3.3e+19, "valence_top_at": "Γ", "distance_to_the_next_valence_band_eV": 0.04}, "ground_state": {"method": "r²SCAN+rVV10", "program": "dft", "energy_above_hull_meV_per_atom": 78, "magnetic_order": "none"}, "notes_on_the_results": {"notes": ["HSE06 puts the conduction bottom at Γ, so the electrons' masses may differ from these."]}, "run_times": {"this_property": ["r²SCAN+rVV10 single point with band energies, 6 runs (14 atoms, 3×3×3 k-mesh): from 9 s (bands at 27 k-points) to 24 s (bands at 320 k-points) on 16 vCPUs (AMD EPYC), summing to 1.7 min.", "BoltzTraP2, band interpolation and Boltzmann transport (14 atoms, 8 bands, 554 irreducible k-points): 14 s on 4 vCPUs (AMD EPYC).", "Together these used 28 vCPU-minutes."]}}